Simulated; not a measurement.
{"formula": "Ca3SiO", "space_group": "Pnma", "property": "shifts of the vibrations at Γ with pressure", "method": {"name": "harmonic modes at Γ, from force constants by perturbation theory in r²SCAN, in cells with 1% less and more volume, with the shape and atoms relaxed", "program": "The DFT code, with our own scripts for the modes and their slopes", "known_error": "In our tests on 14 insulators without moments, half of 62 measured slopes, all under 10 cm⁻¹ per GPa, were met within 0.4, and nine in ten within 1.1."}, "notes": ["A Grüneisen parameter is −d ln ν/d ln V, and a slope is that times the frequency over the bulk modulus, both at zero pressure and 0 K.", "Under 50 cm⁻¹ neither a Grüneisen parameter nor a slope counts as a value, since a small error in the forces can change them much.", "In our tests, two codes' Grüneisen parameters differed by up to 0.15 for lines above 170 cm⁻¹, and mostly by up to 0.4 for those from 90 to 150, and none under 90 was compared. For a line near 90 cm⁻¹ that pressure softens fast, they were −5.9 and −4.4.", "Polar modes are taken at their transverse frequencies."], "caution": "The crystal's structure or ground state is in some doubt; see the notes after the results.", "structure": {"cell": {"a": 6.638, "b": 9.396, "c": 6.656}, "sites": [["Ca", "4c", -0.0016, 0.25, 0.035], ["Ca", "8d", 0.2366, 0.5177, 0.2634], ["Si", "4c", 0.0055, 0.25, 0.5009], ["O", "4a", 0, 0, 0]], "relaxed_in": "r²SCAN", "starting_structure": "a measured one from the Crystallography Open Database"}, "values": {"highest_mode_slope_cm-1_per_GPa": 8.1, "highest_mode_gruneisen_parameter": 1.19, "least_gruneisen_parameter_of_modes_from_50_cm-1": -0.6, "modes": [{"frequency_cm-1": 22, "symmetry": "B2g", "allowed_in": "Raman", "gruneisen_parameter": null, "slope_cm-1_per_GPa": null, "kinetic_energy_and_motion": "Ca 100%"}, {"frequency_cm-1": 25, "symmetry": "B1g", "allowed_in": "Raman", "gruneisen_parameter": null, "slope_cm-1_per_GPa": null, "kinetic_energy_and_motion": "Ca 99%"}, {"frequency_cm-1": 26, "symmetry": "Ag", "allowed_in": "Raman", "gruneisen_parameter": null, "slope_cm-1_per_GPa": null, "kinetic_energy_and_motion": "Ca 98%"}, {"frequency_cm-1": 54, "symmetry": "Ag", "allowed_in": "Raman", "gruneisen_parameter": -0.6, "slope_cm-1_per_GPa": -0.5, "kinetic_energy_and_motion": "Ca 98%"}, {"frequency_cm-1": 97, "symmetry": "Au", "allowed_in": "neither Raman nor infrared", "gruneisen_parameter": 1.1, "slope_cm-1_per_GPa": 1.6, "kinetic_energy_and_motion": "Ca 87%"}, {"frequency_cm-1": 104, "symmetry": "B2u", "allowed_in": "infrared", "gruneisen_parameter": 1.0, "slope_cm-1_per_GPa": 1.6, "kinetic_energy_and_motion": "Ca 95%"}, {"frequency_cm-1": 133, "symmetry": "B3u", "allowed_in": "infrared", "gruneisen_parameter": 0.8, "slope_cm-1_per_GPa": 1.7, "kinetic_energy_and_motion": "Ca 98%"}, {"frequency_cm-1": 135, "symmetry": "Au", "allowed_in": "neither Raman nor infrared", "gruneisen_parameter": 1.4, "slope_cm-1_per_GPa": 2.9, "kinetic_energy_and_motion": "Ca 91%"}, {"frequency_cm-1": 138, "symmetry": "B1u", "allowed_in": "infrared", "gruneisen_parameter": 0.7, "slope_cm-1_per_GPa": 1.4, "kinetic_energy_and_motion": "Ca 95%"}, {"frequency_cm-1": 143, "symmetry": "B1u", "allowed_in": "infrared", "gruneisen_parameter": 1.1, "slope_cm-1_per_GPa": 2.4, "kinetic_energy_and_motion": "Ca 95%"}, {"frequency_cm-1": 148, "symmetry": "Ag", "allowed_in": "Raman", "gruneisen_parameter": 0.5, "slope_cm-1_per_GPa": 1.3, "kinetic_energy_and_motion": "Ca 90%"}, {"frequency_cm-1": 149, "symmetry": "B1g", "allowed_in": "Raman", "gruneisen_parameter": 0.7, "slope_cm-1_per_GPa": 1.5, "kinetic_energy_and_motion": "Ca 94%"}, {"frequency_cm-1": 150, "symmetry": "B2g", "allowed_in": "Raman", "gruneisen_parameter": 0.7, "slope_cm-1_per_GPa": 1.6, "kinetic_energy_and_motion": "Ca 66%, Si 34%"}, {"frequency_cm-1": 151, "symmetry": "B3g", "allowed_in": "Raman", "gruneisen_parameter": 0.7, "slope_cm-1_per_GPa": 1.5, "kinetic_energy_and_motion": "Ca 99%"}, {"frequency_cm-1": 153, "symmetry": "B1u", "allowed_in": "infrared", "gruneisen_parameter": 1.1, "slope_cm-1_per_GPa": 2.7, "kinetic_energy_and_motion": "Ca 96%"}, {"frequency_cm-1": 156, "symmetry": "B3u", "allowed_in": "infrared", "gruneisen_parameter": 1.6, "slope_cm-1_per_GPa": 3.8, "kinetic_energy_and_motion": "Ca 77%, Si 21%"}, {"frequency_cm-1": 167, "symmetry": "B3u", "allowed_in": "infrared", "gruneisen_parameter": 2.0, "slope_cm-1_per_GPa": 5.1, "kinetic_energy_and_motion": "Si 58%, Ca 42%"}, {"frequency_cm-1": 169, "symmetry": "Ag", "allowed_in": "Raman", "gruneisen_parameter": 2.4, "slope_cm-1_per_GPa": 6.2, "kinetic_energy_and_motion": "Si 86%"}, {"frequency_cm-1": 175, "symmetry": "B2u", "allowed_in": "infrared", "gruneisen_parameter": 1.56, "slope_cm-1_per_GPa": 4.3, "kinetic_energy_and_motion": "Si 79%, Ca 21%"}, {"frequency_cm-1": 180, "symmetry": "B1u", "allowed_in": "infrared", "gruneisen_parameter": 2.11, "slope_cm-1_per_GPa": 5.9, "kinetic_energy_and_motion": "Si 74%, Ca 25%"}, {"frequency_cm-1": 182, "symmetry": "Au", "allowed_in": "neither Raman nor infrared", "gruneisen_parameter": 0.81, "slope_cm-1_per_GPa": 2.3, "kinetic_energy_and_motion": "Si 82%, Ca 18%"}, {"frequency_cm-1": 182, "symmetry": "B2g", "allowed_in": "Raman", "gruneisen_parameter": 2.38, "slope_cm-1_per_GPa": 6.8, "kinetic_energy_and_motion": "Si 65%, Ca 35%"}, {"frequency_cm-1": 187, "symmetry": "B3u", "allowed_in": "infrared", "gruneisen_parameter": 1.34, "slope_cm-1_per_GPa": 3.9, "kinetic_energy_and_motion": "Ca 69%, Si 23%"}, {"frequency_cm-1": 200, "symmetry": "B3g", "allowed_in": "Raman", "gruneisen_parameter": 2.62, "slope_cm-1_per_GPa": 8.2, "kinetic_energy_and_motion": "Ca 95%; stretches Ca–O"}, {"frequency_cm-1": 201, "symmetry": "B1g", "allowed_in": "Raman", "gruneisen_parameter": 2.67, "slope_cm-1_per_GPa": 8.4, "kinetic_energy_and_motion": "Ca 100%; stretches Ca–O"}, {"frequency_cm-1": 201, "symmetry": "B3g", "allowed_in": "Raman", "gruneisen_parameter": 1.44, "slope_cm-1_per_GPa": 4.5, "kinetic_energy_and_motion": "Si 88%"}, {"frequency_cm-1": 201, "symmetry": "Ag", "allowed_in": "Raman", "gruneisen_parameter": 2.62, "slope_cm-1_per_GPa": 8.2, "kinetic_energy_and_motion": "Ca 99%; stretches Ca–O"}, {"frequency_cm-1": 204, "symmetry": "B2g", "allowed_in": "Raman", "gruneisen_parameter": 1.02, "slope_cm-1_per_GPa": 3.3, "kinetic_energy_and_motion": "Si 89%"}, {"frequency_cm-1": 208, "symmetry": "B1u", "allowed_in": "infrared", "gruneisen_parameter": 0.87, "slope_cm-1_per_GPa": 2.8, "kinetic_energy_and_motion": "Si 88%"}, {"frequency_cm-1": 212, "symmetry": "Ag", "allowed_in": "Raman", "gruneisen_parameter": 0.99, "slope_cm-1_per_GPa": 3.3, "kinetic_energy_and_motion": "Si 99%"}, {"frequency_cm-1": 214, "symmetry": "Au", "allowed_in": "neither Raman nor infrared", "gruneisen_parameter": 0.52, "slope_cm-1_per_GPa": 1.8, "kinetic_energy_and_motion": "Ca 81%, O 19%"}, {"frequency_cm-1": 217, "symmetry": "B1g", "allowed_in": "Raman", "gruneisen_parameter": 1.43, "slope_cm-1_per_GPa": 4.8, "kinetic_energy_and_motion": "Si 69%, Ca 31%"}, {"frequency_cm-1": 221, "symmetry": "B3g", "allowed_in": "Raman", "gruneisen_parameter": 0.56, "slope_cm-1_per_GPa": 1.9, "kinetic_energy_and_motion": "Ca 94%"}, {"frequency_cm-1": 221, "symmetry": "B3u", "allowed_in": "infrared", "gruneisen_parameter": 1.19, "slope_cm-1_per_GPa": 4.1, "kinetic_energy_and_motion": "Si 69%, Ca 26%"}, {"frequency_cm-1": 222, "symmetry": "B2g", "allowed_in": "Raman", "gruneisen_parameter": 0.58, "slope_cm-1_per_GPa": 2.0, "kinetic_energy_and_motion": "Ca 90%"}, {"frequency_cm-1": 224, "symmetry": "Ag", "allowed_in": "Raman", "gruneisen_parameter": 0.78, "slope_cm-1_per_GPa": 2.7, "kinetic_energy_and_motion": "Ca 99%"}, {"frequency_cm-1": 247, "symmetry": "B2u", "allowed_in": "infrared", "gruneisen_parameter": 0.62, "slope_cm-1_per_GPa": 2.4, "kinetic_energy_and_motion": "Ca 90%"}, {"frequency_cm-1": 252, "symmetry": "Au", "allowed_in": "neither Raman nor infrared", "gruneisen_parameter": 0.56, "slope_cm-1_per_GPa": 2.2, "kinetic_energy_and_motion": "Ca 88%"}, {"frequency_cm-1": 254, "symmetry": "B2g", "allowed_in": "Raman", "gruneisen_parameter": 0.51, "slope_cm-1_per_GPa": 2.0, "kinetic_energy_and_motion": "Ca 98%"}, {"frequency_cm-1": 266, "symmetry": "B3u", "allowed_in": "infrared", "gruneisen_parameter": 0.72, "slope_cm-1_per_GPa": 3.0, "kinetic_energy_and_motion": "Ca 90%"}, {"frequency_cm-1": 267, "symmetry": "B2u", "allowed_in": "infrared", "gruneisen_parameter": 0.71, "slope_cm-1_per_GPa": 3.0, "kinetic_energy_and_motion": "Ca 91%"}, {"frequency_cm-1": 269, "symmetry": "B1u", "allowed_in": "infrared", "gruneisen_parameter": 0.65, "slope_cm-1_per_GPa": 2.8, "kinetic_energy_and_motion": "Ca 90%"}, {"frequency_cm-1": 289, "symmetry": "B1g", "allowed_in": "Raman", "gruneisen_parameter": 1.4, "slope_cm-1_per_GPa": 6.3, "kinetic_energy_and_motion": "Ca 76%, Si 24%"}, {"frequency_cm-1": 337, "symmetry": "B2g", "allowed_in": "Raman", "gruneisen_parameter": 1.44, "slope_cm-1_per_GPa": 7.6, "kinetic_energy_and_motion": "Ca 100%; stretches Ca–O"}, {"frequency_cm-1": 342, "symmetry": "Au", "allowed_in": "neither Raman nor infrared", "gruneisen_parameter": 2.58, "slope_cm-1_per_GPa": 13.8, "kinetic_energy_and_motion": "O 80%, Ca 20%; stretches Ca–O"}, {"frequency_cm-1": 342, "symmetry": "B2u", "allowed_in": "infrared", "gruneisen_parameter": 2.44, "slope_cm-1_per_GPa": 13.0, "kinetic_energy_and_motion": "O 83%, Ca 15%; stretches Ca–O"}, {"frequency_cm-1": 344, "symmetry": "B3u", "allowed_in": "infrared", "gruneisen_parameter": 2.37, "slope_cm-1_per_GPa": 12.7, "kinetic_energy_and_motion": "O 83%, Ca 15%; stretches Ca–O"}, {"frequency_cm-1": 344, "symmetry": "B1u", "allowed_in": "infrared", "gruneisen_parameter": 2.42, "slope_cm-1_per_GPa": 13.0, "kinetic_energy_and_motion": "O 83%, Ca 16%; stretches Ca–O"}, {"frequency_cm-1": 346, "symmetry": "Au", "allowed_in": "neither Raman nor infrared", "gruneisen_parameter": 2.44, "slope_cm-1_per_GPa": 13.2, "kinetic_energy_and_motion": "O 84%, Ca 16%; stretches Ca–O"}, {"frequency_cm-1": 346, "symmetry": "B2u", "allowed_in": "infrared", "gruneisen_parameter": 2.36, "slope_cm-1_per_GPa": 12.7, "kinetic_energy_and_motion": "O 85%, Ca 15%; stretches Ca–O"}, {"frequency_cm-1": 368, "symmetry": "B3g", "allowed_in": "Raman", "gruneisen_parameter": 1.36, "slope_cm-1_per_GPa": 7.8, "kinetic_energy_and_motion": "Ca 100%; stretches Ca–O"}, {"frequency_cm-1": 387, "symmetry": "B1u", "allowed_in": "infrared", "gruneisen_parameter": 1.67, "slope_cm-1_per_GPa": 10.1, "kinetic_energy_and_motion": "O 94%; stretches Ca–O"}, {"frequency_cm-1": 389, "symmetry": "B3u", "allowed_in": "infrared", "gruneisen_parameter": 1.68, "slope_cm-1_per_GPa": 10.2, "kinetic_energy_and_motion": "O 94%; stretches Ca–O"}, {"frequency_cm-1": 390, "symmetry": "B1u", "allowed_in": "infrared", "gruneisen_parameter": 1.7, "slope_cm-1_per_GPa": 10.4, "kinetic_energy_and_motion": "O 100%; stretches Ca–O"}, {"frequency_cm-1": 391, "symmetry": "Au", "allowed_in": "neither Raman nor infrared", "gruneisen_parameter": 1.71, "slope_cm-1_per_GPa": 10.4, "kinetic_energy_and_motion": "O 100%; stretches Ca–O"}, {"frequency_cm-1": 392, "symmetry": "B2u", "allowed_in": "infrared", "gruneisen_parameter": 1.72, "slope_cm-1_per_GPa": 10.5, "kinetic_energy_and_motion": "O 100%; stretches Ca–O"}, {"frequency_cm-1": 432, "symmetry": "B3u", "allowed_in": "infrared", "gruneisen_parameter": 1.19, "slope_cm-1_per_GPa": 8.1, "kinetic_energy_and_motion": "O 90%; stretches Ca–O"}], "bulk_modulus_GPa": 64, "percent_change_of_axes_for_1_percent_of_volume": {"a": 0.33, "b": 0.35, "c": 0.32}}, "ground_state": {"method": "r²SCAN", "program": "dft", "energy_above_hull_meV_per_atom": 0, "magnetic_order": "none"}, "notes_on_the_results": {"notes": ["A separate calculation of its harmonic spectrum, by frozen waves, found no imaginary mode at its own wavevectors.", "The remaining notes are on the crystal's structure and ground state.", "In r²SCAN, a gap as narrow as this crystal's is often half the real one, or less."]}, "run_times": {"this_property": ["r²SCAN relaxation in a fixed cell, 6 runs (20 atoms, 96 k-points): from 10 s (1 step) to 23 s (4 steps) on 16 vCPUs (AMD EPYC), summing to 99 s.", "r²SCAN DFPT Γ-point phonons with their ground state, 4 runs (20 atoms): from 2.3 min (96 k-points) to 6.4 min (392 k-points) on 16 vCPUs (AMD EPYC), summing to 21 min.", "Together these used 6.1 vCPU-hours."]}}